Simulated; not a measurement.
{"formula": "KMnF3", "space_group": "Pm-3m", "property": "the elastic constants, and the bulk, shear and Young's moduli", "method": {"name": "small strains, starting from the crystal as relaxed in r²SCAN+D3", "program": "our DFT code", "run_in": "r²SCAN+D3", "as_run": ["Our DFT code strained the relaxed crystal, in r²SCAN+D3."], "in_general": "The cell is strained slightly along each independent direction, its atoms are relaxed, and the elastic constants are read from the stresses, in the ground state's own method and magnetic order. The moduli are Hill's means for a dense polycrystal at 0 K. They say how a perfect crystal gives at first, and nothing of when it yields or breaks. Our DFT code, VASP or ABINIT gives the forces and stresses, and our own scripts fit the constants to them. Outside our DFT code they also relax the atoms, and they correct VASP's stress for its cutoff."}, "notes": ["Our DFT code strained the relaxed crystal, in r²SCAN+D3."], "structure": {"cell": {"a": 4.174}, "sites": [["K", "1a", 0, 0, 0], ["Mn", "1b", 0.5, 0.5, 0.5], ["F", "3c", 0, 0.5, 0.5]], "relaxed_in": "r²SCAN+D3", "starting_structure": "a measured one from the Crystallography Open Database"}, "values": {"bulk_modulus_in_GPa": 71, "shear_modulus_in_GPa": 32, "Young's_modulus_in_GPa": 83}, "notes_on_the_results": {"notes": ["Elastic constants in GPa (atoms relaxed under strains of about 1%): C₁₁ = 130, C₁₂ = 42.0, C₄₄ = 25.2.", "A polycrystal, by Hill's mean: bulk modulus 71.4 GPa, shear modulus 31.6 GPa, Young's modulus 82.5 GPa, Poisson's ratio 0.31."]}, "run_times": {"this_calculation": ["Our DFT code, r²SCAN+D3 relaxation in a fixed cell for the elastic constants, 2 runs (10 atoms, 5×5×5 k-mesh, spin-polarised, 1 step): 5 to 6 s each on 16 vCPUs.", "Our DFT code, r²SCAN+D3 relaxation in a fixed cell for the elastic constants (10 atoms, 5×5×5 k-mesh, spin-polarised, 1 step): 5 s on 4 vCPUs (AMD EPYC).", "Together these used 3.3 vCPU-minutes."]}}